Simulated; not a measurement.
{"series": "Loss of F from SnF2Z2 as a radical, in the gas", "what_changes": "the ligand Z, which stays", "about": "These values are gathered from the members' own records, and the series may have further members that aren't given here. A pair of members is compared in the methods that have both. The methods disagree on it if two put it in opposite orders, each by more than any stated margin, and it's otherwise too close to tell if one is within that margin. Signs are counted likewise. A percentage is null where the mean size is within the margin. Agreement between methods doesn't show that they're right.", "quantities": [{"quantity": "the reaction's enthalpy at 298 K, in kJ/mol", "methods_and_checks": ["Single points, in Gaussian bases, on PBE0-D3(BJ) structures, with shared vibrational and spin–orbit terms. CCSD(T) is in a triple-zeta basis, with MP2's correction to quadruple zeta. A member may never have been made. The check that follows covers only the members that are marked as within it. On 36 measured main-group bond enthalpies (nearly all to H, halogens or alkyls, and none of them to Ga or In), ωB97M-V is off by a mean of 10 kJ/mol (3.1%), and passes the marks that were set beforehand."], "members": [{"member": "SnH2F2 (Z = H)", "note": "It's within the check.", "ωB97M-V": 492.1, "PBE0-D3(BJ)": 478.9, "r²SCAN-D4": 487.9, "ωB97M(2)": 495.0, "CCSD(T)": 494.0}, {"member": "SnMe2F2 (Z = Me)", "note": "It's within the check.", "ωB97M-V": 506.4, "PBE0-D3(BJ)": 492.5, "r²SCAN-D4": 501.0, "ωB97M(2)": 508.8, "CCSD(T)": 508.2}, {"member": "SnF2Cl2 (Z = Cl)", "note": "It's within the check.", "ωB97M-V": 449.5, "PBE0-D3(BJ)": 433.7, "r²SCAN-D4": 443.1, "ωB97M(2)": 454.4, "CCSD(T)": 453.5}, {"member": "SnF2(OH)2 (Z = OH, hydroxo)", "note": "It's within the check.", "ωB97M-V": 460.2, "PBE0-D3(BJ)": 445.5, "r²SCAN-D4": 451.8, "ωB97M(2)": 463.9, "CCSD(T)": 466.4}], "agreement": {"margin": 4.0, "all methods": {"on_each_member's_sign": {"agree": 4, "disagree": 0}, "on_each_pair's_order": {"agree": 6, "disagree": 0}}, "PBE0-D3(BJ) against ωB97M-V": {"on_each_member's_sign": {"agree": 4, "disagree": 0}, "on_each_pair's_order": {"agree": 6, "disagree": 0}, "mean_difference": -14.4, "mean_absolute_difference_as_percent_of_the_mean_size": 3.0, "mean_absolute_difference_in_changes_between_members_as_percent_of_their_mean_size": 4.2}, "r²SCAN-D4 against ωB97M-V": {"on_each_member's_sign": {"agree": 4, "disagree": 0}, "on_each_pair's_order": {"agree": 6, "disagree": 0}, "mean_difference": -6.1, "mean_absolute_difference_as_percent_of_the_mean_size": 1.3, "mean_absolute_difference_in_changes_between_members_as_percent_of_their_mean_size": 6.7}, "ωB97M(2) against ωB97M-V": {"on_each_member's_sign": {"agree": 4, "disagree": 0}, "on_each_pair's_order": {"agree": 6, "disagree": 0}, "mean_difference": 3.47, "mean_absolute_difference_as_percent_of_the_mean_size": 0.7, "mean_absolute_difference_in_changes_between_members_as_percent_of_their_mean_size": 4.1}, "CCSD(T) against ωB97M-V": {"on_each_member's_sign": {"agree": 4, "disagree": 0}, "on_each_pair's_order": {"agree": 6, "disagree": 0}, "mean_difference": 3.47, "mean_absolute_difference_as_percent_of_the_mean_size": 0.7, "mean_absolute_difference_in_changes_between_members_as_percent_of_their_mean_size": 7.6}}}, {"quantity": "the length of the bond that breaks, in Å", "methods_and_checks": ["Relaxed in PBE0-D3(BJ), in the DFT code. On 33 measured gas-phase bond lengths, PBE0-D3(BJ) is off by a mean of 0.009 Å (0.5%), and passes the marks that were set beforehand."], "members": [{"member": "SnH2F2 (Z = H)", "PBE0-D3(BJ)": 1.911}, {"member": "SnMe2F2 (Z = Me)", "PBE0-D3(BJ)": 1.925}, {"member": "SnF2Cl2 (Z = Cl)", "PBE0-D3(BJ)": 1.889}, {"member": "SnF2(OH)2 (Z = OH, hydroxo)", "PBE0-D3(BJ)": 1.901}]}]}